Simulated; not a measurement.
{"formula": "PrAu3Al7", "space_group": "R-3c", "property": "orbital make-up of the electronic states", "method": {"name": "r²SCAN, with Löwdin's projections of the states", "program": "our DFT code", "known_error": "In our tests on 61 crystals, our DFT code and VASP agreed within 0.05 eV on a centre and 1 point on a share nine times in ten, but another choice of orbitals often changes a share by 10 to 60% of itself, and typically moves a centre by 0.1 eV, or by 0.3 for an early metal's d and 0.7 for a metal's p."}, "notes": ["Our DFT code projects the states on free atoms' orbitals, made orthogonal by Löwdin's method, and our own script averages over energy, so counts and shares are approximate.", "A shell's centre is the mean energy of the middle 80% of its filled states, over all its element's atoms, and its marks are the means around their 10% and 90% points. Its count includes its share of the bonds, so a formally empty shell has one too.", "Energies are from the Fermi level, and states are counted down to −12 eV, or −17 for Pr 5d and Al 3p. A shell may have gaps between its marks, so its centre is a mean and needn't be a level. Weight in a distant band can pull a mark far out, and the centre too.", "Densities of states are of both spins, and are converged to about 5%, except beside narrow peaks and in dips. Those at the Fermi level are averaged over about 0.1 eV, so beside a steep edge they take in its tail.", "The rest of the states lies in shells that aren't named, such as most elements' outer s, or in no orbital, as between the atoms. Most metals' empty p shells aren't projected on, so their neighbours' counts and shares take in part of that weight.", "The d shell of Pr is wide enough to take in part of the neighbours' states, so its weight in the filled states and at the Fermi level can be too high.", "These states are calculated without spin–orbit coupling, which would split Au 5d.", "The remaining notes are on the crystal's structure and ground state.", "Pr is calculated as trivalent, with its 4f electrons held in the core, so their moment and levels are left out. Its PAW file is pslibrary's, regenerated with an added f projector that was set by agreement with VASP.", "The ground state's values with spin–orbit coupling are our DFT code's without it, plus the changes that VASP finds in r²SCAN, since our DFT code can't add it with our PAW files that hold 4f electrons in the core."], "values": {"filled_shells": {"Pr 5d": {"electrons_per_atom": 2.5, "centre_eV": -2.53, "lower_mark_eV": -6.8, "upper_mark_eV": -0.5}, "Au 5d": {"electrons_per_atom": 9.5, "centre_eV": -6.02, "lower_mark_eV": -7.0, "upper_mark_eV": -4.7}, "Al 3p": {"electrons_per_atom": 2.2, "centre_eV": -3.71, "lower_mark_eV": -8.1, "upper_mark_eV": -0.7}}, "states_at_the_fermi_level_per_eV_per_atom": 0.18, "mean_states_per_eV_per_atom_in_ranges_from_the_fermi_level": {"−1.5 to 0 eV": 0.41, "−0.3 to 0 eV": 0.22, "0 to 0.3 eV": 0.15, "0 to 1.5 eV": 0.24}, "shares_at_the_fermi_level_percent": {"Al 3p": 55, "Pr 5d": 15, "Au 5d": 6, "the rest": 24}, "states_at_the_fermi_level_per_eV_per_atom_of_its_element": {"Pr 5d": 0.3, "Au 5d": 0.037, "Al 3p": 0.16}}, "structure": {"cell": {"a": 8.126, "c": 21.129}, "sites": [["Pr", "6b", 0, 0, 0], ["Au", "18e", 0.3218, 0, 0.25], ["Al", "6a", 0, 0, 0.25], ["Al", "36f", 0.0098, 0.2038, 0.1371]], "relaxed_in": "r²SCAN", "starting_structure": "a measured one from the Crystallography Open Database"}, "ground_state": {"method": "r²SCAN", "program": "our DFT code", "energy_above_hull_meV_per_atom": 19, "magnetic_order_without_4f_moments": "none"}, "notes_on_the_results": {"notes": ["Within 1.5 eV of the Fermi level the density of states, per eV and atom and averaged over about 0.1 eV, is highest (0.54) at −0.70 eV. It stays above half of that from −2.68 to −0.28 eV, which reaches beyond those 1.5 eV. Within 1.5 eV of the Fermi level it is lowest (0.065) at +0.60 eV."]}, "run_times": {"this_property": ["Our DFT code, r²SCAN single point with density of states (22 atoms, 6×6×6 k-mesh, 10×10×10 k-mesh for the density of states): 49 s on 16 vCPUs (AMD EPYC)."]}}